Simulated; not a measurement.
{"property": "capture of carriers at a defect's level", "host": "crystalline InGaZnO₄, with Ga and Zn ordered in rows", "formula": "InGaZnO4", "space_group": "P2/m", "defect": "N on a site of O next to an interstitial F", "symbol": "N_O–F_i", "level": "(+1/0)", "lies_on": "site 1 of O's 4 kinds (2 Ga and 2 Zn at a mean 1.99 Å in the crystal)", "series": ["Capture at the levels of N_O–F_i in crystalline InGaZnO₄, with Ga and Zn ordered in rows", "Capture at the (+1/0) level of N_O in crystalline InGaZnO₄, with Ga and Zn ordered in rows, alone and with a neighbouring defect", "Capture at the (+1/0) level of F_i in crystalline InGaZnO₄, with Ga and Zn ordered in rows, alone and with a neighbouring defect"], "method": "Every value is calculated by DFT, and not measured, in our plane-wave PAW DFT code. Each is under its method's name: the screened hybrid HSE06; DD-r²SCAN, which is r²SCAN with a share of 1/ε∞ = 0.247 of unscreened exact exchange; the middle-range hybrid HISS; or plain r²SCAN, whose gap is too narrow. The cell has 168 sites, on r²SCAN's lattice, with one mean-value k-point and smooth cutoffs centred on 510 eV (HSE06 and HISS) and 570 eV (DD-r²SCAN and r²SCAN). Each charge's start came from a search of many sites, shapes and spins in r²SCAN and HSE06, on an earlier build. HSE06 relaxed those starts. To find two states that a downhill path joins, one charge's structure is then given the other charge and relaxed. Each method relaxed both states at those spins, and followed each along the line through the minima, with closed shells kept unpolarised. Lower electronic states were searched for at both minima's structures, and not at the other points. The points take a looser SCF tolerance than the default, which moved a test's energy by under 0.2 meV. Where the carrier leaves its orbital on the defect, the difference of the two curves is extended as a straight line. Levels have Kumagai and Oba's correction (Phys. Rev. B 89, 195205), and count from that method's own band edges. The ions beyond the cell are added, as a second vibration that a point charge displaces, to the relaxation energies, Huang–Rhys factors, light, barriers and cross-sections. Cross-sections follow Alkauskas, Yan and Van de Walle (Phys. Rev. B 90, 075202), on each method's anharmonic curves. All take HSE06's electron–phonon coupling with the bands within 26 meV of the edge, uncorrected for the cell's charge, and a point charge's Sommerfeld factor at HSE06's harmonic mean mass. That analysis is by our own code. There is no spin–orbit coupling, dispersion term, vibrational entropy or narrowing of the gap by vibrations.", "lab_check": {"result": "This kind missed most of the marks that were set before it was compared with measurements. Only its levels passed. The figures are HSE06's, mostly for Si, Ge and GaN, and no gate oxide or silicon nitride was checked.", "levels": "Passed in HSE06 and DD-r²SCAN, and missed in the other two. 55 of 57 were found, and missed by 0.13 eV on average (10% of the gap), and by up to 0.67. DD-r²SCAN's missed by 0.13, HISS's by 0.18 and r²SCAN's by 0.28. Differences within a host missed by 0.14 eV, which is 90% of their mean size, though those over 0.2 eV had the right sign in 93% of pairs. The only three in oxides (Ga₂O₃ and ZnO) were all about 0.4 eV too shallow (34 to 71% of their depth). HSE06's gaps of GaN and AlN are 8% too narrow, and the other hybrids' 5 to 16% too wide. Oxides' gaps may be further off.", "relaxation_energies": "Missed. 20 were too large by 0.17 eV on average (53% of the measured mean), as an offset and not a factor, and the other hybrids' were larger still. In GaN about 0.07 eV of that comes from how the measured ones are defined. Changes within a host were good to 28%, and those over 0.1 eV had the right sign in 96% of pairs. Ten phonon energies were 37% too low, largely as they leave out the ions beyond the cell.", "light": "Missed. All 16 energies were too low, by 0.45 eV on average (17%; DD-r²SCAN's missed by 12% and HISS's by 11%) and by up to 1.3 in ZnO, though changes over 0.2 eV within a host all had the right sign. Ten widths in GaN were within 11% on average, but their order was unreliable.", "cross_sections": "Missed badly. 30 of 44 got a value. The 16 that release under three times their relaxation energy were off by a median factor of 10, and by up to 10⁵. The other 14 were off by a median factor of about 6,000, and by up to 10¹⁰ or more, nearly all too low, as were all 7 at attractive centres.", "barriers": "Missed. The cross-sections' own had a value for only 11, which missed by 0.02 eV on average, or as much as their size. Of the 16 classical barriers on the curves, 8 were under 0.1 eV, and the rest were 0.12 to 2.3 eV. So a high barrier or a small cross-section here doesn't show that the real capture is slow."}, "known_error": "A random sample, of 69 levels of 25 defects, was repeated in HSE06 in a cell about twice as large, at one k-point. In gaps over 2 eV the levels moved by 0.3% of the gap on average, the relaxation energies by 1.5% of their mean and the barriers by 5% of theirs. In narrower gaps those were 1.3%, 7% and 27%, the last mostly in a few cases. Cross-sections typically moved under twofold, but at worst by over 10⁵ (in Ge). By the later, fuller set of those repeats, about one in nine distances between the minima, and one in seven Huang–Rhys factors, moved by 10% or more. Searching 26 crossings in all coordinates changed their barriers by about 20% of their mean, and lowered 5 by over 0.1 eV. In a small cell, VASP's HSE06 repeated 172 sums of the two relaxation energies to 0.3% of their mean in the wider gaps, and to 0.5% in the narrower. In one more it ended in another electronic state, and was 55% higher. A barrier that rests on an extended curve is rough. Searching 61 defects again, with three times the random moves, found a lower state at 7 of their 183 stable charges (4%).", "definitions": "Q is the mass-weighted distance along the straight line from the higher charge's minimum (x = 0) to the lower's (x = 1). A charge's relaxation energy is its energy at the other's structure above its own minimum. Its phonon energy is from the cell's curvature along Q about that minimum, and its Huang–Rhys factor counts the phonons in its relaxation. A barrier on the curves is the least classical energy at which the two states meet, with the carrier at its band's edge. Tunnelling or a crossing off the line can make a real activation energy far lower, and a repulsive centre's field adds to it. Marcus's is (released − λ)²/4λ, for the mean relaxation energy λ, where the two are within twofold. A capture is inverted if it releases more than the final charge's relaxation energy. Light's energies are vertical ones, between the level and that band's edge. They're given where they lie in the gap and both charges keep the carrier on the defect, and don't show that it glows. A width is at half height, for a Gaussian. It takes one vibration along the line for all those in the cell, and so is narrower than they would give wherever soft and stiff ones both take part. A cross-section is for direct capture by many phonons alone, into one final structure, and is the coefficient over √(3kT/m), with the density-of-states mass. It leaves out capture through excited or hydrogen-like states, other vibrations, Auger capture and light, so a real one can be far larger. The carrier is taken to be in its band, though many oxides trap holes by themselves. A host's atom between the sites, with an empty site beside it, has sometimes just swung aside by about 1 Å, with its bonds whole. A small v is a vacancy.", "notes_with_values_in_HSE06_unless_they_name_another_method": ["Some of these results are doubtful; see the notes after them."], "band_gap_eV": {"HSE06": 3.02, "DD-r²SCAN": 4.08, "HISS": 4.04, "r²SCAN": 1.79}, "level_above_valence_band_eV": {"HSE06": 1.86, "DD-r²SCAN": 2.45, "HISS": 2.44, "r²SCAN": 0.93}, "distance_between_the_minima_u½Å": {"HSE06": 3.0, "DD-r²SCAN": 3.04, "HISS": 2.98, "r²SCAN": 2.86}, "longest_move_of_an_atom_Å": {"HSE06": 0.18, "DD-r²SCAN": 0.19, "HISS": 0.18, "r²SCAN": 0.16}, "part_of_each_relaxation_energy_from_ions_beyond_the_cell_eV": 0.26, "states": [{"charge": 1, "net_spin_μB": 1, "structure_in_HSE06": "One O lies between the sites, with 1 N at 1.34 Å and 2 Ga at 1.85 to 2.25 Å. One N lies on a 4-fold site of O, with 1 O at 1.34 Å, 1 Ga at 1.94 Å and 2 Zn at 2.14 Å. One F lies between the sites, with 2 Zn at 1.89 Å and 1 O at 2.46 Å. A 4-fold site of O is empty, 1.19 Å from the O, 2.43 Å from the N and 1.32 Å from the F.", "relaxation_energy_eV": {"HSE06": 1.28, "DD-r²SCAN": 1.37, "HISS": 1.43, "r²SCAN": 1.01}, "phonon_energy_meV": {"HSE06": 33, "DD-r²SCAN": 34, "HISS": 34, "r²SCAN": 32}, "Huang_Rhys_factor": {"HSE06": 35.0, "DD-r²SCAN": 37.0, "HISS": 38.0, "r²SCAN": 27.0}}, {"charge": 0, "net_spin_μB": 0, "structure_in_HSE06": "One O lies between the sites, with 1 N at 1.53 Å and 2 Ga at 1.79 to 2.08 Å. One N lies on a 4-fold site of O, with 1 O at 1.53 Å, 1 Ga at 1.89 Å and 2 Zn at 1.98 Å. One F lies between the sites, with 2 Zn at 1.90 Å, 1 Ga at 2.30 Å and 2 O at 2.42 to 2.43 Å. A 4-fold site of O is empty, 1.06 Å from the O, 2.53 Å from the N and 1.50 Å from the F.", "relaxation_energy_eV": {"HSE06": 1.36, "DD-r²SCAN": 1.45, "HISS": 1.49, "r²SCAN": 1.18}, "phonon_energy_meV": {"HSE06": 32, "DD-r²SCAN": 33, "HISS": 34, "r²SCAN": 30}, "Huang_Rhys_factor": {"HSE06": 38.0, "DD-r²SCAN": 40.0, "HISS": 40.0, "r²SCAN": 34.0}}], "electron_capture": {"reaction": "N_O–F_i(+1) + e⁻ → N_O–F_i(0)", "centre": "attractive", "energy_released_eV": {"HSE06": 1.16, "DD-r²SCAN": 1.63, "HISS": 1.61, "r²SCAN": 0.86}, "barrier_on_the_curves_eV": {"HSE06": 0.01, "DD-r²SCAN": 0.01, "HISS": 0.0, "r²SCAN": 0.02}, "Marcus's_barrier_eV": {"HSE06": 0.01, "DD-r²SCAN": 0.01, "HISS": 0.0, "r²SCAN": 0.01}, "emitted_light_eV": {"DD-r²SCAN": 0.18, "HISS": 0.12}, "absorbed_light_that_frees_the_carrier_eV": {"HSE06": 2.44, "DD-r²SCAN": 3.0, "HISS": 3.03}, "doubts_on_the_cross_section": "The coupling along the line is very weak, as it is where symmetry forbids it, so other vibrations, or a band just past the edge, may carry the capture. An attractive centre often captures much faster through its hydrogen-like states.", "direct_multiphonon_cross_section_at_300_K_cm²": {"HSE06": 6.5e-17, "DD-r²SCAN": 8.4e-17, "HISS": 8.5e-17, "r²SCAN": 3.7e-17}, "its_range_among_the_hybrids_in_decades": 0.1, "in_HSE06": {"coupling_eV_per_u½Å": 0.0012, "coupling_taken_at": "N_O–F_i(0)", "Sommerfeld_factor_at_300_K": 6.9, "coefficient_at_300_K_cm³_per_s": 1.5e-09, "cross_section_cm²": {"150 K": 1.4e-16, "450 K": 3.9e-17}, "its_activation_energy_near_300_K_eV": -0.03}}, "hole_capture": {"reaction": "N_O–F_i(0) + h⁺ → N_O–F_i(+1)", "centre": "neutral", "energy_released_eV": {"HSE06": 1.86, "DD-r²SCAN": 2.45, "HISS": 2.44, "r²SCAN": 0.93}, "barrier_rests_on_an_extended_curve_in": "DD-r²SCAN", "barrier_on_the_curves_eV": {"HSE06": 0.08, "r²SCAN": 0.0}, "Marcus's_barrier_eV": {"HSE06": 0.05, "DD-r²SCAN": 0.19, "HISS": 0.16, "r²SCAN": 0.01}, "emitted_light_eV": {"HSE06": 0.58, "DD-r²SCAN": 1.08, "HISS": 1.01}, "its_width_at_0_K_eV": {"DD-r²SCAN": 0.52, "HISS": 0.54}, "absorbed_light_that_frees_the_carrier_eV": {"DD-r²SCAN": 3.9, "HISS": 3.93}, "direct_multiphonon_cross_section_at_300_K_cm²": {"HSE06": 2.5e-16, "DD-r²SCAN": 1.8e-18, "HISS": 6.8e-18, "r²SCAN": 2e-15}, "its_range_among_the_hybrids_in_decades": 2.1, "in_HSE06": {"coupling_eV_per_u½Å": 0.008, "coupling_taken_at": "N_O–F_i(+1)", "Sommerfeld_factor_at_300_K": 1.0, "coefficient_at_300_K_cm³_per_s": 2e-09, "cross_section_cm²": {"150 K": 1.8e-16, "450 K": 3.2e-16}, "its_activation_energy_near_300_K_eV": 0.02}}, "agreement_between_methods": {"the_level_lies": {"in the gap's upper half": "HSE06, DD-r²SCAN, HISS and r²SCAN"}, "the_lower_barrier_on_the_curves_is": {"the electron's": "HSE06, DD-r²SCAN and HISS", "neither, within 0.05 eV or both too high": "r²SCAN"}, "the_electron's_capture_is": {"not inverted": "HSE06 and r²SCAN", "inverted": "DD-r²SCAN and HISS"}, "the_hole's_capture_is": {"inverted": "HSE06, DD-r²SCAN and HISS", "not inverted": "r²SCAN"}, "range_of_λ_among_the_hybrids_as_percent_of_its_mean": 10}, "atoms_in_HSE06": {"orbital_that_takes_the_carrier": "By Löwdin's projections at x = 0.5 and one k-point, which can make like atoms differ, it has 50% on N1 (mostly p) and 28% on O1 (mostly p), and 1% on the half of the atoms that is furthest from the defect.", "bonds_and_near_distances_that_change_most_Å_from_+1_to_0": ["O1–N1 1.343 → 1.526", "Zn4–N1 2.143 → 1.978", "Ga2–O1 2.246 → 2.081", "Zn3–N1 2.137 → 1.978", "Ga1–O1 1.852 → 1.793", "Zn3–O4 2.348 → 2.405"], "columns": "atom | place at x = 0, in Å from the defect's middle | move to x = 1, in Å | moments at x = 0 and 1, in μB | Bader charges likewise", "nearest_atoms": ["O1 | -0.59 -0.35 -0.07 | 0.10 0.06 0.05 | 0.33 0.00 | -0.74 -0.94", "N1 | -1.07 -0.62 -1.29 | -0.09 -0.06 -0.03 | 0.47 0.00 | -0.59 -0.97", "F1 | 1.40 0.82 0.78 | 0.15 0.09 0.02 | 0.00 0.00 | -0.80 -0.79", "Ga1 | -1.73 -1.01 1.23 | 0.09 0.05 -0.05 | 0.01 0.00 | 1.95 1.96", "Zn1 | 2.21 -0.87 1.05 | -0.04 -0.01 -0.06 | 0.00 0.00 | 1.39 1.39", "Zn2 | 0.35 2.37 1.05 | -0.03 -0.03 -0.06 | 0.00 0.00 | 1.39 1.39", "Ga2 | 0.52 0.31 -1.91 | -0.10 -0.07 0.09 | 0.02 0.00 | 1.95 1.97", "Zn3 | -3.04 0.12 -1.66 | 0.10 0.01 0.02 | 0.05 0.00 | 1.33 1.30", "Zn4 | -1.42 -2.70 -1.66 | 0.06 0.08 0.01 | 0.05 0.00 | 1.33 1.30", "O2 | 3.83 0.20 0.70 | 0.02 -0.03 -0.01 | 0.00 0.00 | -1.33 -1.34", "O3 | 2.09 3.24 0.72 | -0.02 0.03 -0.02 | 0.00 0.00 | -1.33 -1.34", "Ga3 | 3.58 2.07 0.91 | -0.04 -0.03 -0.02 | 0.00 0.00 | 2.02 2.03", "O4 | -3.08 0.13 0.69 | 0.01 0.02 0.07 | 0.01 0.00 | -1.33 -1.33", "O5 | -1.43 -2.75 0.68 | 0.02 0.00 0.07 | 0.01 0.00 | -1.32 -1.33"]}, "curves_in_HSE06": {"columns": "x | Q in u½Å | the cell's energy in eV above its own minimum, of N_O–F_i(+1) | of N_O–F_i(0). Brackets mark a point that the curve leaves out, as one charge's electrons are changing their state there or before it, and a dash one that wasn't obtained.", "points": ["-1.41 | -4.24 | 2.598 | –", "-1.05 | -3.15 | 1.408 | (3.795)", "-0.70 | -2.10 | 0.612 | (2.876)", "-0.35 | -1.06 | 0.151 | (1.973)", "0.00 | 0.00 | 0.000 | 1.104", "0.25 | 0.75 | 0.070 | 0.621", "0.50 | 1.50 | 0.273 | 0.275", "0.75 | 2.25 | 0.596 | 0.068", "1.00 | 3.00 | 1.024 | 0.000", "1.36 | 4.06 | 1.774 | 0.140", "1.74 | 5.21 | (2.543) | 0.602", "2.12 | 6.36 | – | 1.403", "2.52 | 7.57 | – | 2.604"]}, "host_crystal": {"primitive_cell_Å": ["6.6346 0.0248 0.0275", "-1.6479 2.8543 0.0000", "1.6985 0.9806 8.6074"], "supercell_matrix": [[-2, -3, 1], [0, 3, -1], [-1, -3, -1]], "nearest_image_Å": 13.2, "means_over_directions_in_r²SCAN": {"optical_permittivity": 4.05, "static_permittivity": 11.9, "mean_longitudinal_optical_phonon_meV": 70}, "masses_of_one_band_and_valley_in_HSE06": {"electron": {"density_of_states": 0.25, "harmonic_mean": 0.25}, "hole": {"density_of_states": 2.1, "harmonic_mean": 1.7}}}, "notes_on_the_results": {"notes_with_values_in_HSE06_unless_they_name_another_method": ["The search for starts, in HSE06 or r²SCAN, met a state well under its own lowest N_O–F_i(+1), at this charge or another, in which the host had rearranged further or another defect had formed. That state wasn't taken as a start.", "The search for starts, in HSE06 or r²SCAN, met a state a little under its own lowest N_O–F_i(0), at this charge or another, in which the host had rearranged further or another defect had formed. That state wasn't taken as a start."]}, "run_times": ["HSE06 relaxation and search for lower electronic states in our DFT code, 3 runs (169 atoms): 25 to 36 s each on one H100.", "HSE06 in our DFT code: both charges' relaxations, the points of both curves, and the searches for lower electronic states (169 atoms): 261 s on one H100.", "HSE06 relaxation of the perfect supercell, and band edges in the primitive cell, in our DFT code (168 atoms): 20 s on one H200.", "HSE06 electron–phonon couplings with the band edges in our DFT code (169 atoms): 155 s on one H100.", "DD-r²SCAN in our DFT code: both charges' relaxations, the points of both curves, and the searches for lower electronic states (169 atoms): 342 s on one H100.", "DD-r²SCAN relaxation of the perfect supercell, and band edges in the primitive cell, in our DFT code (168 atoms): 20 s on one H200.", "HISS in our DFT code: both charges' relaxations, the points of both curves, and the searches for lower electronic states (169 atoms): 324 s on one H100.", "HISS relaxation of the perfect supercell, and band edges in the primitive cell, in our DFT code (168 atoms): 41 s on one H200.", "r²SCAN in our DFT code: both charges' relaxations, the points of both curves, and the searches for lower electronic states (169 atoms): 1,364 s on 32 vCPUs (AMD EPYC 9755).", "r²SCAN relaxation of the perfect supercell, and band edges in the primitive cell, in our DFT code (168 atoms): 36 s on 32 vCPUs (AMD EPYC)."]}